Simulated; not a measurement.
{"formula": "BaFe2(P2O7)2", "space_group": "C2/c", "property": "phonon spectrum", "method": {"name": "harmonic phonons by finite displacements in r²SCAN+U", "program": "The DFT code for the forces and phonopy 4.13 for the interpolation, with our own scripts for the force constants and sums", "known_error": "In our tests of r²SCAN on magnetic insulators, mostly with a U, the highest optical frequency at Γ, without any longitudinal shift, was typically 1% from the measured one and at worst 35% (17 crystals), and the entropy, which lacks the spins' part, up to 22% too low (4)."}, "notes": ["The force constants are from frozen waves at 6 distinct wavevectors, on a superlattice that is at least 14 Å across.", "The LO–TO splitting is from Born charges and ε∞ found by perturbation theory with PBEsol+U, on the crystal as relaxed in PBEsol+U, with a U of 3.5 eV on Fe, so the longitudinal modes and the highest frequency are less sure than the rest.", "The sums over the modes are given whether or not the crystal survives to each temperature, and leave out anharmonicity, thermal expansion and the spins' part.", "The forces are those of its calculated ferrimagnetic order at 0 K.", "An instability between the calculated wavevectors could be missed, as could a weak one to a uniform strain.", "The Debye temperature is that of a Debye spectrum with the same mean frequency, and can lie far from the usual one, which rests on the sound waves.", "The dispersion's lines are in the reciprocal axes of the conventional cell, and run from Γ up to the wave that doubles the primitive cell. A point with * is interpolated, which is least sure for the lowest branches, and can make a real mode imaginary. At ζ = 0 the longitudinal modes have their shift for that direction. Only the lowest and the highest modes are listed, and … stands for the rest.", "Wavevectors q are in the reciprocal axes of the conventional cell.", "The remaining notes are on the crystal's structure and ground state.", "A real form can lie above another if it is made at high pressure or temperature. DFT can also misrank two forms, as r²SCAN puts rutile above anatase, and hcp Co above bcc.", "In our tests on oxides, the gap in r²SCAN with a U missed measured ones by 0.5 eV on average, and was about as often too wide as too narrow.", "r²SCAN+U can choose the wrong magnetic order, or give one to a crystal that really has none."], "caution": "The crystal's structure or ground state is in some doubt; see the notes after the results.", "structure": {"cell": {"a": 10.64, "b": 10.485, "c": 9.71, "beta": 103.21}, "sites": [["Ba", "4c", 0.25, 0.25, 0], ["Fe", "4a", 0, 0, 0], ["Fe", "4e", 0, 0.4506, 0.25], ["P", "8f", 0.0596, 0.3096, 0.5571], ["P", "8f", 0.2194, 0.0436, 0.2992], ["O", "8f", 0.0217, 0.1739, 0.5848], ["O", "8f", 0.0336, 0.4014, 0.8941], ["O", "8f", 0.0654, 0.3304, 0.4051], ["O", "8f", 0.1261, 0.0821, 0.1631], ["O", "8f", 0.1556, 0.0078, 0.4176], ["O", "8f", 0.1821, 0.4421, 0.2146], ["O", "8f", 0.1999, 0.3262, 0.6589]], "relaxed_in": "r²SCAN+U (U = 2.5 eV on Fe)", "starting_structure": "a measured one from the Crystallography Open Database"}, "values": {"has_imaginary_modes": false, "highest_frequency_cm-1": 1242, "optical_frequencies_at_gamma_cm-1": [35, 47, 77, 80, 89, 89, 99, 104, 108, 109, 116, 118, 131, 135, 138, 140, 143, 143, 150, 161, 162, 174, 175, 180, 196, 197, 201, 207, 207, 215, 218, 219, 219, 225, 233, 235, 237, 238, 248, 252, 254, 261, 265, 267, 281, 285, 287, 296, 299, 303, 323, 334, 340, 344, 353, 360, 371, 379, 388, 391, 394, 400, 401, 408, 412, 416, 418, 485, 488, 491, 497, 502, 503, 515, 518, 524, 526, 526, 531, 555, 562, 569, 579, 579, 581, 584, 598, 601, 611, 612, 614, 747, 751, 757, 766, 929, 929, 935, 935, 1012, 1012, 1014, 1020, 1046, 1055, 1057, 1057, 1070, 1073, 1073, 1076, 1097, 1100, 1102, 1105, 1106, 1114, 1116, 1124, 1136, 1213, 1215, 1239], "frequencies_at_zone_boundary_cm-1": {"q = (1, 0, 0)": [19, 48, 73, 79, 82, 87, 92, 98, 98, 101, 105, 112, 118, 120, 124, 128, 135, 148, 153, 156, 165, 169, 169, 170, 180, 181, 186, 192, 194, 198, 200, 202, 203, 204, 214, 217, 223, 230, 236, 236, 242, 246, 249, 250, 261, 266, 267, 285, 285, 295, 300, 302, 304, 316, 335, 339, 343, 351, 354, 359, 369, 380, 385, 393, 400, 410, 412, 416, 422, 425, 481, 485, 493, 494, 501, 502, 516, 518, 530, 531, 535, 536, 556, 560, 570, 571, 574, 590, 593, 593, 604, 607, 618, 634, 749, 751, 758, 759, 929, 936, 939, 957, 1008, 1014, 1023, 1023, 1044, 1050, 1056, 1062, 1073, 1073, 1084, 1094, 1095, 1100, 1102, 1108, 1109, 1110, 1119, 1144, 1191, 1196, 1211, 1232], "q = (1/2, 1/2, 0)": [36, 39, 64, 68, 70, 84, 90, 92, 93, 97, 101, 102, 116, 117, 119, 122, 132, 134, 143, 144, 159, 164, 170, 175, 176, 181, 184, 189, 192, 194, 201, 205, 208, 216, 217, 220, 222, 230, 232, 237, 240, 241, 248, 253, 266, 268, 273, 287, 288, 300, 304, 309, 309, 312, 326, 339, 349, 355, 360, 375, 375, 385, 393, 397, 397, 408, 412, 418, 421, 424, 478, 489, 489, 498, 501, 505, 515, 516, 522, 527, 532, 533, 562, 563, 571, 572, 579, 579, 593, 598, 606, 612, 616, 618, 750, 754, 755, 765, 931, 932, 934, 954, 1012, 1013, 1019, 1020, 1048, 1049, 1057, 1069, 1073, 1073, 1080, 1083, 1097, 1097, 1102, 1107, 1110, 1113, 1124, 1140, 1199, 1199, 1208, 1241], "q = (1/2, 1/2, 1/2)": [36, 39, 66, 70, 86, 87, 90, 96, 96, 98, 102, 111, 114, 122, 126, 129, 136, 141, 144, 152, 154, 154, 156, 164, 172, 181, 182, 187, 191, 199, 200, 203, 205, 207, 217, 219, 225, 232, 236, 239, 244, 247, 249, 256, 270, 277, 277, 283, 285, 292, 296, 299, 320, 329, 334, 337, 346, 348, 355, 371, 383, 385, 390, 390, 396, 405, 412, 416, 417, 421, 484, 485, 494, 498, 499, 505, 507, 520, 523, 529, 535, 538, 561, 563, 566, 572, 576, 586, 592, 594, 607, 609, 611, 623, 750, 753, 756, 763, 929, 930, 938, 948, 1013, 1013, 1018, 1019, 1047, 1051, 1054, 1066, 1073, 1075, 1079, 1081, 1095, 1099, 1101, 1104, 1115, 1122, 1127, 1130, 1202, 1207, 1216, 1235], "q = (1, 0, 1/2)": [40, 40, 80, 80, 89, 89, 99, 99, 102, 102, 108, 108, 121, 121, 132, 132, 138, 138, 148, 148, 161, 161, 169, 169, 180, 180, 188, 188, 196, 196, 200, 200, 209, 209, 219, 219, 228, 228, 238, 238, 241, 241, 253, 253, 262, 262, 279, 279, 291, 291, 302, 302, 311, 311, 335, 335, 345, 345, 358, 358, 373, 373, 393, 393, 398, 398, 417, 417, 420, 420, 483, 483, 494, 494, 505, 505, 515, 515, 527, 527, 534, 534, 560, 560, 572, 572, 582, 582, 592, 592, 607, 607, 624, 624, 749, 749, 758, 758, 934, 934, 944, 944, 1012, 1012, 1022, 1022, 1046, 1046, 1060, 1060, 1073, 1073, 1088, 1088, 1096, 1096, 1102, 1102, 1114, 1114, 1133, 1133, 1202, 1202, 1218, 1218], "q = (0, 0, 1/2)": [42, 42, 52, 52, 62, 62, 85, 85, 89, 89, 101, 101, 114, 114, 125, 125, 131, 131, 147, 147, 159, 159, 166, 166, 177, 177, 186, 186, 189, 189, 202, 202, 208, 208, 224, 224, 230, 230, 238, 238, 246, 246, 265, 265, 271, 271, 276, 276, 281, 281, 303, 303, 326, 326, 336, 336, 352, 352, 364, 364, 386, 386, 390, 390, 398, 398, 414, 414, 418, 418, 489, 489, 497, 497, 502, 502, 515, 515, 526, 526, 537, 537, 563, 563, 571, 571, 579, 579, 592, 592, 606, 606, 614, 614, 748, 748, 762, 762, 929, 929, 941, 941, 1014, 1014, 1018, 1018, 1053, 1053, 1056, 1056, 1072, 1072, 1076, 1076, 1099, 1099, 1103, 1103, 1115, 1115, 1127, 1127, 1213, 1213, 1236, 1236]}, "dispersion_cm-1": {"(ζ, 0, 0)": {"ζ = 0": [0, 0, 0, 35, 47, 77, 80, 89, 89, 101, 104, 108, 109, 119, 119, 132, 135, 138, "…", 1136, 1183, 1213, 1215, 1239], "ζ = 1/2*": [24, 46, 53, 70, 80, 82, 82, 89, 94, 101, 102, 105, 112, 118, 123, "…", 1140, 1190, 1205, 1208, 1240], "ζ = 1": [19, 48, 73, 79, 82, 87, 92, 98, 98, 101, 105, 112, 118, 120, 124, "…", 1144, 1191, 1196, 1211, 1232]}, "(0, ζ, 0)": {"ζ = 0": [0, 0, 0, 35, 48, 77, 81, 89, 96, 99, 104, 108, 111, 116, 119, 131, 135, "…", 1136, 1176, 1214, 1215, 1239], "ζ = 1/2*": [35, 38, 46, 59, 75, 78, 84, 94, 101, 104, 105, 109, 114, 118, 121, "…", 1140, 1185, 1207, 1214, 1236], "ζ = 1": [19, 48, 73, 79, 82, 87, 92, 98, 98, 101, 105, 112, 118, 120, 124, "…", 1144, 1191, 1196, 1211, 1232]}, "(0, 0, ζ)": {"ζ = 0": [0, 0, 0, 44, 47, 78, 80, 89, 89, 99, 104, 108, 109, 117, 119, 131, 135, 138, "…", 1136, 1213, 1215, 1226, 1239], "ζ = 1/4*": [26, 35, 37, 45, 54, 76, 76, 87, 90, 96, 98, 107, 115, 117, 124, "…", 1134, 1213, 1214, 1230, 1239], "ζ = 1/2": [42, 42, 52, 52, 62, 62, 85, 85, 89, 89, 101, 101, 114, 114, 125, 125, 131, 131, 147, 147, 159, 159, 166, 166, 177, 177, 186, 186, 189, 189, "…", 1103, 1103, 1115, 1115, 1127, 1127, 1213, 1213, 1236, 1236]}}, "density_of_states": {"bin_width_cm-1": 100, "percent_of_modes": [7, 17, 16, 12, 7, 13, 3, 3, 0, 3, 11, 6, 3]}, "mean_frequency_cm-1": 494, "mean_frequency_by_element_cm-1": {"Ba": 82, "Fe": 250, "P": 643, "O": 516}, "debye_temperature_of_the_mean_frequency_K": 948, "widest_gap_cm-1": 162, "branch_groups": [{"branches": 70, "range_cm-1": [0, 425], "kinetic_energy_percent": {"O": 64, "Fe": 16, "P": 11}}, {"branches": 12, "range_cm-1": [477, 548], "kinetic_energy_percent": {"O": 74, "P": 24}}, {"branches": 12, "range_cm-1": [555, 634], "kinetic_energy_percent": {"O": 70, "P": 27}}, {"branches": 4, "range_cm-1": [747, 766], "kinetic_energy_percent": {"O": 52, "P": 48}}, {"branches": 4, "range_cm-1": [928, 974], "kinetic_energy_percent": {"O": 77, "P": 23}}, {"branches": 4, "range_cm-1": [1008, 1026], "kinetic_energy_percent": {"O": 87, "P": 12}}, {"branches": 16, "range_cm-1": [1044, 1144], "kinetic_energy_percent": {"O": 67, "P": 33}}, {"branches": 4, "range_cm-1": [1176, 1242], "kinetic_energy_percent": {"O": 61, "P": 39}}], "zero_point_energy_meV_per_atom": 91.9, "vibrational_free_energy_meV_per_atom": {"50 K": 92, "100 K": 90, "200 K": 82, "298 K": 68, "600 K": -8, "1000 K": -159}, "vibrational_entropy_J_per_K_mol_atoms": {"50 K": 1.4, "100 K": 4.5, "200 K": 11.2, "298 K": 16.9, "600 K": 30.2, "1000 K": 41.8}, "isochoric_heat_capacity_J_per_K_mol_atoms": {"50 K": 2.7, "100 K": 6.8, "200 K": 12.6, "298 K": 16.2, "600 K": 21.5, "1000 K": 23.5}, "isochoric_specific_heat_at_298_K_J_per_g_K": 0.571, "mean_on_site_force_constant_N_per_m": {"Ba": 76, "Fe": 254, "P": 1011, "O": 362}, "rms_displacement_along_one_axis_at_298_K_Å": {"Ba": 0.13, "Fe": 0.072, "P": 0.071, "O": 0.098}, "rms_displacement_along_one_axis_at_0_K_Å": {"Ba": 0.044, "Fe": 0.04, "P": 0.04, "O": 0.059}, "rms_displacement_by_axis_at_298_K_Å": {"Ba": {"a": 0.084, "b": 0.105, "c": 0.184}, "Fe": {"a": 0.07, "b": 0.072, "c": 0.074}, "P": {"a": 0.067, "b": 0.074, "c": 0.073}, "O": {"a": 0.097, "b": 0.096, "c": 0.102}}}, "ground_state": {"method": "r²SCAN+U", "program": "dft", "energy_above_hull_meV_per_atom": 8, "magnetic_order": "ferrimagnetic"}, "notes_on_the_results": {"notes": ["The optical frequencies at Γ are without the shift of the longitudinal modes, which takes none above the highest.", "The zone's boundary is listed only where a wave doubles the cell. The softest mode there has 87% of its kinetic energy on Ba and 10% on O, and moves the atoms mostly along c. Ba moves furthest.", "The remaining notes are on the crystal's structure and ground state.", "The crystal lies 8 meV per atom above another structure of this formula, a measured one (COD 1562446) in space group P-1.", "Its opposed Fe moments are equal, as in an antiferromagnet, and it counts as ferrimagnetic only because no symmetry relates their sites."]}, "run_times": {"this_property": ["r²SCAN+U single point, 299 runs (spin-polarised): from 32 s (42 atoms, 4×4×4 k-mesh) to 5.2 min (84 atoms, 32 k-points) on 16 vCPUs, summing to 12 h.", "PBEsol+U single point (42 atoms, 18 k-points, spin-polarised): 36 s on 4 vCPUs (AMD EPYC).", "PBEsol+U single point (42 atoms, 75 k-points, spin-polarised): 33 s on 16 vCPUs (Intel Xeon).", "PBEsol+U relaxation (42 atoms, 18 k-points, spin-polarised, 7 steps): 25 s on 16 vCPUs (AMD EPYC).", "PBEsol+U single point with band energies, 3 runs (42 atoms, 75 k-points, spin-polarised): from 45 s (bands at 17 k-points) to 56 s (bands at 41 k-points) on 16 vCPUs (AMD EPYC), summing to 2.6 min.", "PBEsol+U DFPT permittivity and Born charges with their ground state (42 atoms, 32 k-points, further k-points of its own for the field's response, spin-polarised): 4.2 min on 16 vCPUs (Intel Xeon).", "phonopy, phonon spectrum and thermal properties from given force constants (42 atoms): 40 s on 4 vCPUs (Intel Xeon).", "phonopy, phonon density of states from given force constants (42 atoms): 10 s on 4 vCPUs (Intel Xeon).", "phonopy, phonon dispersion from given force constants (42 atoms): 4 s on 4 vCPUs (Intel Xeon).", "Together these used 198 vCPU-hours."]}}